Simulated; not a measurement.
{"property": "migration barrier of a dopant or an impurity", "host": "ZrO2", "host_structure": "monoclinic", "guest": "In", "defect": "interstitial In", "charge": 3, "unpaired_electrons": 0, "choice_of_charge": "A rough first look in r²SCAN tried the charges +3 and +1. This one was taken as the lowest of those over part of the gap. It needn't be the stable one at a given Fermi level.", "definition": "The highest point of the lowest path that was found on which the guest can travel without end in at least one direction, counted from the defect's lowest form (a form is a relaxed local minimum), at a fixed charge and spin. As for diffusion in equilibrium, the path needn't pass through that form, though a guest that starts there has to get out of it first. The guest may take a host atom's site while that atom stays beside it (within 3.3 Å for the lowest form, unless the path has a lower one, and about 4.7 Å on the way, or 0.3 Å more in the larger cell). It leaves out the energy to form the defect, and any trapping at others.", "method": "Plane-wave PAW DFT in our DFT code, on the host's r²SCAN lattice, with the supercell fixed and all atoms free. Forms were relaxed from many starts and joined by climbing-image elastic bands, in r²SCAN at 420 eV, in 96 sites with one mean-value k-point. The search then went on from its low forms and hops in 240 sites with the Γ point. In all it took 131 relaxations and 93 bands in r²SCAN. r²SCAN's barrier is from single points on the deciding structures, at 520 eV with one mean-value k-point. HSE06's adds to each of those the change from r²SCAN to HSE06 in the 96-site cell, where both relaxed the forms and the bands. HSE06 had no search of its own. The barrier has no spin polarisation. Single points at 420 eV, with the searches' k-points, then tested the lowest form and the highest saddle against r²SCAN's triplet and, if that lay under 2.5 eV above, against a start with opposite spins. Warnings about magnetism can come from those. A charged cell has a uniform background, and no correction, which would nearly cancel in a barrier. There is no zero-point, thermal, spin–orbit or added dispersion term.", "known_errors": "Against measured barriers of interstitials, r²SCAN missed 13 in covalent semiconductors, mostly silicon, by 0.11 eV on average (at worst 0.75 too low); 5 of H, Li and He in TiO₂, SnO₂ and In₂O₃ by 0.42 eV on average (at worst 1.15 too low); and 10 loosely measured ones, most in nitrides, by 0.43 eV on average (at worst 1.15 too low). HSE06 did about as well. None was of a halogen or in HfO₂, ZrO₂ or Al₂O₃, and a measured barrier can include trapping or be along a harder direction. The search can miss a lower form or path. A second one, with other random starts and twice the effort, moved 3 of 97 barriers by over 0.1 eV. VASP, on the same structures, came within 0.02 eV of 18 r²SCAN barriers of closed-shell defects in hosts with a gap, on average, and 0.11 at worst.", "migration_barrier_eV": {"r2SCAN": 2.17, "HSE06": 2.02}, "r2SCAN_barrier_is_for_travel": "within the (-1 0 2) plane", "directions": {"about": "These are r²SCAN's as relaxed, and those by extent count from form A. Directions and planes are in the conventional cell, and stand for their equivalents, which together may span more dimensions than one path does. All but the lowest had a lighter search, and so are upper bounds.", "r2SCAN_barriers_by_extent_of_travel_eV": {"within the (-1 0 2) plane": 2.17, "in all three dimensions": 2.31}}, "path": {"about": "Structures and energies here are r²SCAN's as relaxed, before the final single points, and energies count from form A. A letter stands for all of a form's copies by symmetry, and a hop may be taken either way. Up to five of the lowest forms are listed, with those on the path. Other atoms than those named may lie well off their sites.", "forms": {"A": {"r2SCAN_energy_eV": 0.0, "is": "In between the sites. Nearest to the guest are 5 O at 2.03 to 2.15 Å."}, "B": {"r2SCAN_energy_eV": 0.62, "is": "In 0.6 Å from a site of Zr, with a displaced Zr atom 2.6 Å from it. Nearest to the guest are 4 O at 2.03 to 2.20 Å and 2 O at 2.42 to 2.44 Å."}, "C": {"r2SCAN_energy_eV": 1.2, "is": "In 0.4 Å from a site of Zr, with a displaced Zr atom 2.9 Å from it. Nearest to the guest are 7 O at 2.09 to 2.36 Å."}, "D": {"r2SCAN_energy_eV": 1.29, "is": "In on a site of Zr, with a displaced Zr atom 3.0 Å from it. Nearest to the guest are 7 O at 2.06 to 2.35 Å."}, "E": {"r2SCAN_energy_eV": 1.35, "is": "In on a site of Zr, with a displaced Zr atom 2.9 Å from it. Nearest to the guest are 6 O at 2.03 to 2.39 Å."}, "F": {"r2SCAN_energy_eV": 1.61, "is": "In between the sites. Nearest to the guest are 5 O at 1.99 to 2.19 Å."}, "G": {"r2SCAN_energy_eV": 1.82, "is": "In between the sites. Nearest to the guest are 6 O at 2.03 to 2.40 Å."}}, "hops": [{"hop": 1, "between": ["A", "G"], "largest_moves": "Zr by 1.5 Å and In by 1.4 Å", "r2SCAN_energies_along_it_eV": [0.0, 0.17, 0.61, 1.61, 2.12, 1.9, 1.82]}, {"hop": 2, "between": ["G", "B"], "largest_moves": "In by 2.1 Å", "r2SCAN_energies_along_it_eV": [1.82, 1.86, 1.9, 1.82, 1.41, 1.02, 0.69, 0.62]}, {"hop": 3, "between": ["F", "B"], "largest_moves": "In by 2.7 Å", "r2SCAN_energies_along_it_eV": [1.61, 1.64, 1.64, 1.94, 2.17, 1.6, 0.79, 0.62], "is_the_highest": true}, {"hop": 4, "between": ["A", "F"], "largest_moves": "Zr by 1.5 Å", "r2SCAN_energies_along_it_eV": [0.0, 0.38, 1.33, 1.86, 1.61]}], "a_sequence_of_hops_that_repeats": [1, 2, 3, 4], "at_the_highest_saddle": "Nearest to the guest are 3 O at 1.97 to 2.01 Å and 1 O at 2.31 Å."}, "r2SCAN_as_relaxed_by_sites_in_the_supercell_eV": {"96": 2.26, "240": 2.17, "96, for the larger cell's form and saddle": 2.25}, "structures": {"about": "The cells are the host's r²SCAN ones. The atoms are those within 4.5 Å of the guest, in Å from it, as r²SCAN relaxed them. The saddle needn't lie beside the lowest form.", "space_group": "P2_1/c (14)", "conventional_cell_ang": [[5.154, 0.0, 0.0], [0.0, 5.226, 0.0], [-0.872, 0.0, 5.259]], "supercell_ang": [[-3.41, 10.451, -10.518], [3.41, 10.451, 10.518], [14.59, 0.0, 5.259]], "lowest_form": ["In 0.00 0.00 0.00", "O 0.40 1.11 -1.65", "O 0.97 -1.62 -0.75", "O 0.39 -0.68 1.95", "O -0.16 1.85 1.01", "O -1.87 -0.99 0.34", "Zr -1.62 0.49 2.05", "Zr 2.36 -0.03 -1.54", "O -2.48 1.48 0.13", "O -1.47 -1.13 -2.27", "O 2.68 1.41 0.03", "Zr -0.96 2.73 -0.93", "Zr -0.89 -2.77 -0.98", "Zr 1.70 -2.31 1.30", "O 3.22 -1.10 0.25", "Zr -3.15 0.01 -1.35", "O -0.09 -3.29 0.96", "O -1.97 1.56 -2.53", "Zr -0.42 0.41 -3.58", "O 1.37 -0.65 -3.30", "Zr 1.62 3.03 1.29", "O 2.25 1.52 2.67", "O 0.81 3.67 -0.62", "O -0.61 1.10 3.69", "O -2.46 -1.12 3.01", "Zr 1.19 -0.02 3.92", "O 2.73 -1.17 2.90", "Zr 3.86 0.40 1.69", "Zr -3.58 -2.21 1.31", "O 3.20 1.53 -2.61", "O -3.04 1.63 2.83", "O -2.44 -3.74 0.07"], "highest_saddle": ["In 0.00 0.00 0.00", "O -1.48 -0.14 1.29", "O 1.89 0.09 -0.63", "O -0.78 0.55 -1.77", "O 0.80 0.44 2.12", "O 0.97 -2.25 -0.82", "Zr 0.44 -0.99 -2.59", "Zr -0.99 1.81 1.94", "Zr 2.40 -1.37 0.87", "O 0.59 -2.28 1.82", "O -1.83 2.35 0.23", "O -1.76 -2.65 0.10", "O 1.16 2.96 -0.84", "Zr -0.51 -1.01 3.18", "Zr -3.15 -1.34 0.87", "Zr -2.52 1.75 -1.80", "O -1.32 -2.02 -2.63", "O 0.60 3.00 1.92", "Zr 2.61 1.78 -1.79", "O -3.62 0.19 -0.55", "O 1.97 0.29 -3.31", "Zr -0.07 -3.85 0.42", "O -1.68 0.78 3.65", "O -2.27 -1.95 2.81", "O 3.98 -0.18 1.17", "O 3.42 2.44 0.13", "O -1.35 3.28 -2.44", "Zr 1.83 1.81 3.53", "O -0.33 -0.28 -4.35", "O 3.38 -2.86 0.12"]}, "warnings_in_any_run_including_those_set_aside": {"cutoff_below_recommended": "The cutoff of 420 eV is below the recommended 500 eV.", "neb_end_point": "The last end point is at least 0.894 eV higher than another geometry on the same side of the energy maximum, so the barrier from this end point is underestimated.", "lost_moment": "An atom or the cell lost its initial magnetic moment."}, "run_times": ["a first look at one charge, with several r²SCAN relaxations side by side, in our DFT code (97 atoms): 179 s on 16 vCPUs (AMD EPYC).", "a stretch of the search, which is many r²SCAN relaxations and elastic bands, in our DFT code, 3 runs (97 to 241 atoms): 3,106 to 6,286 s each on 16 vCPUs (AMD EPYC).", "r²SCAN single point, in our DFT code, 2 runs (97 atoms): 27 to 32 s each on 16 vCPUs (AMD EPYC).", "r²SCAN single point, at the higher cutoff and on the finer mesh, in our DFT code, 4 runs (241 atoms): 69 to 76 s each on 16 vCPUs (AMD EPYC).", "relaxations in r²SCAN and then in HSE06, in our DFT code (97 atoms): 91 s on 16 vCPUs (AMD EPYC).", "elastic bands in r²SCAN and then in HSE06, with their ends' relaxations, in our DFT code, 3 runs (97 atoms): 415 to 636 s each on 16 vCPUs (AMD EPYC).", "HSE06 single point, in our DFT code (97 atoms): 63 s on 16 vCPUs (AMD EPYC).", "r²SCAN single points that test a closed shell against spin-polarised states, in our DFT code, 3 runs (97 to 241 atoms): 54 to 176 s each on 16 vCPUs (AMD EPYC)."]}